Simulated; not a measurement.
{"formula": "NaCa2PuS4", "space_group": "P2/m", "property": "electric field gradients and quadrupole couplings", "method": {"name": "r²SCAN", "program": "dft", "known_error": "In our tests on 74 crystals, none a known magnet or with a U, 83 quadrupole couplings lay typically 10% from the measured ones, but small ones can be far off, and in four salts with nearly degenerate d orbitals Fe's Mössbauer splittings were mostly 1.6 to 3 times too large."}, "notes": ["The gradients are for atoms at rest. Vzz is the tensor's principal value of largest size. A coupling is the size of eQVzz/h, for the isotope's tabulated quadrupole moment Q (Stone, IAEA, INDC(NDS)-0833, 2021). A site's number counts its element's sites in the structure's order.", "Spin–orbit coupling is left out, which can move the gradients at and beside Pu. In our tests it moved some heavy elements' by next to nothing, and Bi's in Bi₂Se₃ by over half.", "The gradients are those of the magnetic state, whose order, uneven filling of the orbitals or slight distortion can give a site a gradient or an asymmetry that the structure's symmetry forbids. Where it makes a site's atoms differ, the largest is given. An NQR line leaves out the hyperfine field of that order, which would split it.", "The remaining notes are on the crystal's structure and ground state.", "A partly filled 5f shell has several states in r²SCAN, and a calculation can end in one that is up to 0.1 eV per atom above the lowest, with another gap and another ranking of the magnetic orders.", "r²SCAN puts the filled 5f levels of plutonium too high and the empty ones too low, so the real gap may be much wider than r²SCAN's.", "With spin–orbit coupling a gap in r²SCAN is usually too narrow, so it needn't be nearer the real one than the gap without.", "r²SCAN can choose the wrong magnetic order, or give one to a crystal that really has none."], "caution": "The crystal's structure or ground state is in some doubt; see the notes after the results.", "structure": {"cell": {"a": 6.937, "b": 4.071, "c": 6.954, "beta": 108.67}, "sites": [["Na", "1a", 0, 0, 0], ["Ca", "1f", 0, 0.5, 0.5], ["Ca", "1g", 0.5, 0, 0.5], ["Pu", "1e", 0.5, 0.5, 0], ["S", "2m", 0.2552, 0, 0.7529], ["S", "2n", 0.2608, 0.5, 0.2547]], "relaxed_in": "r²SCAN", "starting_structure": "a calculated one from the Alexandria database"}, "values": {"sites": {"Na": {"Vzz_1e21_V_per_m2": -0.046, "asymmetry": 0.3, "Vzz_axis": "at 55° to its shortest bond (to S)", "isotope": "23Na", "quadrupole_coupling_size_MHz": 0.115, "highest_NQR_line_MHz": 0.059}, "Ca1": {"Vzz_1e21_V_per_m2": -1.08, "asymmetry": 0.18, "isotope": "43Ca", "quadrupole_coupling_size_MHz": 1.07, "highest_NQR_line_MHz": 0.228}, "Ca2": {"Vzz_1e21_V_per_m2": 0.55, "asymmetry": 0.64, "isotope": "43Ca", "quadrupole_coupling_size_MHz": 0.539, "highest_NQR_line_MHz": 0.11}, "Pu": {"Vzz_1e21_V_per_m2": null}, "S1": {"Vzz_1e21_V_per_m2": -1.92, "asymmetry": 0.48, "isotope": "33S", "quadrupole_coupling_size_MHz": 3.22, "highest_NQR_line_MHz": 1.67}, "S2": {"Vzz_1e21_V_per_m2": 1.54, "asymmetry": 0.04, "isotope": "33S", "quadrupole_coupling_size_MHz": 2.58, "highest_NQR_line_MHz": 1.29}}}, "ground_state": {"method": "r²SCAN", "program": "dft", "energy_above_hull_meV_per_atom": 32, "magnetic_order": "ferromagnetic", "kind_of_order_is_decided_in_this_method": false}, "notes_on_the_results": {"notes": ["In 10²¹ V/m², Vzz comes out as −20.7 (asymmetry 0.46) at Pu. That isn't given as a value, since the f shell may be partly filled, and this calculation can't be relied on for which of its orbitals are filled.", "The remaining notes are on the crystal's structure and ground state.", "The ground state's moments on plutonium are the spins alone, without the orbital moments that spin–orbit coupling brings. The real moments on plutonium, and their order, may be quite different, or they may vanish.", "The magnetic order is undecided, since the states that were compared may fill their orbitals differently."]}, "run_times": {"this_property": ["r²SCAN single point with electric field gradients (8 atoms, 224 k-points, spin-polarised): 34 s on 16 vCPUs (Intel Xeon)."]}}